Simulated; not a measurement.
{"formula": "Li2MoO3(TeO3)", "space_group": "P2_1/c", "property": "relaxed structure and ground state", "method": {"name": "RPBE", "program": "dft", "in_general": "The crystal is relaxed with density functional theory in a plane-wave PAW code, using RPBE, a GGA functional, with spin. DFT starts from a learned potential's guess (PET-MAD or PET-OMat) where that lies near the starting structure, and from the starting structure too where the guess goes far. A few collinear magnetic orders are tried wherever a moment survives, and the relaxation keeps the starting symmetry unless such an order lowers it. All this is at 0 K, for perfectly ordered crystals, without zero-point energy, spin–orbit coupling, a Hubbard U or long-range dispersion forces."}, "values": {"volume_Å3_per_atom": 13.55, "density_g_per_cm3": 4.09, "formation_energy_eV_per_atom": -1.677, "band_gap_eV": 3.07, "least_direct_gap_eV": 3.11, "magnetic_order": "none"}, "structure": {"cell": {"a": 5.494, "b": 13.732, "c": 8.663, "beta": 123.95}, "sites": [["Li", "4e", 0.0298, 0.0613, 0.24], ["Li", "4e", 0.2712, 0.1391, 0.0234], ["Mo", "4e", 0.476, 0.0914, 0.753], ["Te", "4e", 0.1783, 0.7165, 0.9272], ["O", "4e", 0.1839, 0.0592, 0.7773], ["O", "4e", 0.2004, 0.6916, 0.7089], ["O", "4e", 0.2205, 0.2521, 0.6947], ["O", "4e", 0.3049, 0.0147, 0.1693], ["O", "4e", 0.3057, 0.0905, 0.5116], ["O", "4e", 0.3245, 0.6524, 0.4567]], "relaxed_in": "RPBE", "starting_structure": "a measured one from the Crystallography Open Database", "before_relaxation": {"space_group": "P2_1/c", "cell": {"a": 5.383, "b": 13.003, "c": 8.454, "beta": 124.62}, "sites": [["Li", "4e", 0.0323, 0.07, 0.2329], ["Li", "4e", 0.2581, 0.1476, 0.0164], ["Mo", "4e", 0.4702, 0.0897, 0.7528], ["Te", "4e", 0.1861, 0.7078, 0.9346], ["O", "4e", 0.1642, 0.0534, 0.7641], ["O", "4e", 0.1935, 0.6919, 0.7115], ["O", "4e", 0.2164, 0.2489, 0.6916], ["O", "4e", 0.3038, 0.0197, 0.1633], ["O", "4e", 0.3102, 0.0909, 0.5079], ["O", "4e", 0.3346, 0.6559, 0.4671]]}}, "measured": ["Measured at 293 K: a = 5.383 Å, b = 13.003 Å, c = 8.454 Å and β = 124.62° (Nguyen and Halasyamani, Inorganic Chemistry, 2012; COD 4330275). The relaxed volume is 11.3% larger. In the measured cell, the relaxed fractional coordinates put every atom within 0.14 Å of its measured place."], "notes_on_the_results": {"notes": ["Relaxed Li₂MoO₃(TeO₃): space group P2_1/c, 40 atoms in the primitive cell, 13.55 Å³ per atom, 4.09 g/cm³", "Neighbours: Li1 has 4 O at 1.99 to 2.13 Å [LiO₄, with angles of 101 to 125°]. Li2 has 5 O at 2.07 to 2.34 Å. Mo has 6 O (3 at 1.75 to 1.79 and 3 at 2.12 to 2.51 Å) [MoO₆ octahedron, uneven bonds, angles 75 to 104°]. Te has 3 O (1 at 1.89, 1 at 1.93 and 1 at 1.99 Å) [TeO₃ trigonal pyramid]. O1 and O4 have 1 Mo at 1.77 to 1.79 Å and 2 Li at 1.99 to 2.20 Å. O2 has 1 Te at 1.99 Å, 1 Mo at 2.12 Å and 1 Li at 2.34 Å. O3 has 1 Te at 1.89 Å, 1 Li at 2.23 Å and 1 Mo at 2.51 Å. O5 has 1 Mo at 1.75 Å and 1 Li at 2.00 Å. O6 has 1 Te at 1.93 Å, 2 Li at 2.13 and 2.14 Å and 1 Mo at 2.27 Å. The shortest Li–Li distance is 3.03 Å and Li–Mo 3.18 Å.", "Formation energy: −1.677 eV per atom, from bcc Li (space group Im-3m), bcc Mo (space group Im-3m), trigonal Te (space group P3_121) and O₂ molecules.", "Magnetism: no moments survive from a start with parallel spins.", "Band gap (RPBE): 3.07 eV, indirect, from Γ to a point near k = (0.08, 0, −0.52). The least direct gap is 3.11 eV, at Γ. Here k is in the reciprocal axes of the conventional cell."]}, "run_times": {"this_calculation": ["The learned potential PET-MAD, first guess at the structure, which DFT may not use (40 atoms): 56 s on 4 vCPUs (AMD EPYC).", "RPBE single point (40 atoms, 20 k-points, spin-polarised): 69 s on 4 vCPUs (Intel Xeon).", "RPBE single point (40 atoms, 80 k-points): 11 s on 16 vCPUs (AMD EPYC).", "RPBE relaxation (40 atoms, 20 k-points, 11 steps): 23 s on 16 vCPUs (Intel Xeon).", "RPBE single point with band energies, 3 runs (40 atoms, 20 k-points): from 7 s (bands at 15 k-points) to 48 s (bands at 56 k-points) on 16 vCPUs, summing to 73 s.", "Together these used 37 vCPU-minutes."]}}